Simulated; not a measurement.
{"formula": "ZrRh5Ga4", "space_group": "P4/mmm", "property": "optical response and colour of a metal", "method": {"name": "r²SCAN", "program": "dft", "known_error": "In our tests on 21 metals, its reflectance near 633 nm missed the measured one by 4 percentage points in the median, but by 19 to 28 in copper, TiN and AuAl₂, and in an earlier test by 38 in VN."}, "notes": ["The spectrum is that of independent particles, without local fields or spin–orbit coupling. The free electrons' damping isn't calculated, but taken as 0.1 eV. The transitions between bands are smeared by 0.1 eV, and their lifetimes, which would smooth peaks and dips, are left out.", "A reflectance is a flat surface's at normal incidence, and the colour is that of its mirror reflection in daylight. They and ε are means over polarisations. The film is free-standing and has that mean ε, and the sunlight is AM1.5G. The sphere is far smaller than the wavelength, and a value for a range is a mean over photon energy.", "The lowest plasmon is taken as the first energy at which ε₁ rises through zero with an ε₂ under 2, or under 5 if that zero is sharp. The strongest peak of energy loss can lie far higher. Over 8 eV ε₁ often grazes zero, so the plasmon can be many eV wide, and another zero could have counted. Its energy hasn't been tested against measurement."], "structure": {"cell": {"a": 2.989, "c": 16.006}, "sites": [["Zr", "1a", 0, 0, 0], ["Rh", "1d", 0.5, 0.5, 0.5], ["Rh", "2h", 0.5, 0.5, 0.1227], ["Rh", "2h", 0.5, 0.5, 0.313], ["Ga", "2g", 0, 0, 0.2131], ["Ga", "2g", 0, 0, 0.4049]], "relaxed_in": "r²SCAN", "starting_structure": "a calculated one from the Alexandria database"}, "values": {"unscreened_plasma_energy_of_free_electrons_eV": 4.36, "least_unscreened_plasma_energy_over_polarisations_eV": 3.91, "polarisation_of_plasmon_and_onset": "across c", "lowest_plasmon_eV": 13.57, "interband_onset_eV": null, "reflectance_percent": {"450 nm": 47, "550 nm": 49, "633 nm": 52, "650 nm": 52}, "permittivity_at_633_nm": {"ε1": 2.0, "ε2": 18}, "interband_ε2": {"0.5 eV": 35, "0.75 eV": 26, "1 eV": 24, "1.25 eV": 26, "1.5 eV": 26, "2 eV": 18, "3 eV": 13, "5 eV": 7.7}, "colour_CIELAB": {"L*": 76, "a*": 0, "b*": 2, "C*": 2}, "sunlight_absorbed_by_an_opaque_piece_percent": 45, "daylight_through_a_10_nm_film_percent": 25, "width_of_hyperbolic_range_eV": 0.0, "absorption_of_a_small_sphere_in_water_um2_per_um3": {"400 to 700 nm": 15, "700 to 1350 nm": 5.3}, "mean_interband_ε2_from_800_to_2500_nm": 27}, "ground_state": {"method": "r²SCAN", "program": "dft", "energy_above_hull_meV_per_atom": 50, "magnetic_order": "none"}, "notes_on_the_results": {"notes": ["The free electrons' plasma energy is 4.36 eV (4.6 across c and 3.9 along c). The plasmon is given for light polarised across c, where the crystal conducts best. That polarisation's ε₁ first rises through zero at 0.96 eV, but with an ε₂ of 23 that is too damped to count as a plasmon. The lowest zero that is sharp, or has little loss, is the plasmon at 13.57 eV.", "Up to 8 eV, the mean ε₂ of the transitions between bands has a local peak of 10 at 6.2 eV. For light polarised across c, the ε₂ of the transitions between bands is already over 1 at 0.3 eV, the lowest energy that is looked at, so no onset is given. A clear window, in which it stays under 1 just above the plasmon, is looked for only where the plasmon lies under 5 eV.", "At 633 nm, by axis, ε is 5.1 + 19i across c and −4.2 + 15i along c. Depending on the polarisation, it reflects 50% across c and 55% along c, a contrast of 6 points by the unrounded values.", "The absorption of a small sphere of it in water has no strong, clear peak between 0.5 and 5 eV, but rises to 54 μm² per μm³ by 5 eV. The sphere's plasmon needs ε₁ near −3.5 and a small ε₂.", "From 1.46 eV to 2.19 eV, ε₁ is negative for one polarisation and positive for another, and that is the widest of several such stretches. But to count as hyperbolic it has to be larger in size than ε₂ in both, and no such range is 0.05 eV wide. Within that stretch it comes nearest at 1.63 eV, where ε is 5.8 + 20i across c and −11 + 31i along c."]}, "run_times": {"this_property": ["r²SCAN single point with independent-particle optics (10 atoms, 400 k-points, 152 bands, k·p interpolation between the k-points): 87 s on 4 vCPUs (AMD EPYC)."]}}